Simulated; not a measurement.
{"formula": "Cs2KCo(CN)6", "space_group": "P2_1/c", "property": "infrared spectrum", "method": {"name": "r²SCAN, from the harmonic vibrations at Γ and the Born charges", "program": "dft", "known_error": "In our tests of r²SCAN on 200 measured infrared and Raman lines of 41 crystals, half of the frequencies were within 1.6% and nine in ten within 7%, soft ones worst, but no intensity was compared with a measurement."}, "notes": ["By symmetry, the optical modes are 21Ag + 21Bg, seen in Raman spectra alone; and 26Au + 25Bu, seen in infrared spectra alone.", "Only a few kinds of bond are examined in naming a mode's motion, so it may also stretch others.", "The lines are at their harmonic, transverse frequencies. Stability away from Γ wasn't calculated. Intensities are areas, averaged over directions and for a mole of the formula as it's written. A relative one has the largest as 100, and is null where symmetry forbids the line. Brackets give the direction of the field that is absorbed. Only the main shares of the kinetic energy are given.", "The remaining notes are on the crystal's structure and ground state.", "The gap in r²SCAN is typically 20 to 30% too narrow, by our tests.", "r²SCAN puts the magnetic metals Cr, Fe and Co too low in energy beside many of their compounds, so this crystal's energy above the hull may be too high."], "caution": "Some of these results are doubtful; see the notes after them.", "structure": {"cell": {"a": 7.655, "b": 8.116, "c": 13.365, "beta": 124.32}, "sites": [["Cs", "4e", 0.2251, 0.0698, 0.7482], ["K", "2a", 0, 0, 0], ["Co", "2d", 0.5, 0, 0.5], ["C", "4e", 0.2693, 0.1263, 0.4686], ["C", "4e", 0.3362, 0.6918, 0.9597], ["C", "4e", 0.4099, 0.0225, 0.3382], ["N", "4e", 0.1236, 0.2035, 0.4469], ["N", "4e", 0.2325, 0.6903, 0.4335], ["N", "4e", 0.355, 0.0398, 0.2381]], "relaxed_in": "r²SCAN", "starting_structure": "a calculated one from the Materials Project"}, "values": {"infrared_active_lines": 51, "strongest_line_cm-1": 2173, "its_intensity_km_per_mol": 360, "total_intensity_km_per_mol": 1824, "highest_polar_longitudinal_frequency_cm-1": 2178, "lines": [{"frequency_cm-1": 26, "symmetry": "Au (∥ b)", "relative_intensity": 0, "raman_active": false, "kinetic_energy": "Cs 67%"}, {"frequency_cm-1": 37, "symmetry": "Ag", "relative_intensity": null, "raman_active": true, "kinetic_energy": "Cs 91%"}, {"frequency_cm-1": 39, "symmetry": "Bg", "relative_intensity": null, "raman_active": true, "kinetic_energy": "Cs 89%"}, {"frequency_cm-1": 40, "symmetry": "Ag", "relative_intensity": null, "raman_active": true, "kinetic_energy": "Cs 88%"}, {"frequency_cm-1": 41, "symmetry": "Au (∥ b)", "relative_intensity": 0, "raman_active": false, "kinetic_energy": "Cs 86%"}, {"frequency_cm-1": 41, "symmetry": "Bg", "relative_intensity": null, "raman_active": true, "kinetic_energy": "Cs 81%, N 16%"}, {"frequency_cm-1": 41, "symmetry": "Bu (⊥ b)", "relative_intensity": 4, "raman_active": false, "kinetic_energy": "Cs 46%, N 21%, C 17%"}, {"frequency_cm-1": 47, "symmetry": "Ag", "relative_intensity": null, "raman_active": true, "kinetic_energy": "Cs 79%, N 16%"}, {"frequency_cm-1": 52, "symmetry": "Bu (⊥ b)", "relative_intensity": 5, "raman_active": false, "kinetic_energy": "Cs 69%"}, {"frequency_cm-1": 55, "symmetry": "Bg", "relative_intensity": null, "raman_active": true, "kinetic_energy": "Cs 94%"}, {"frequency_cm-1": 56, "symmetry": "Au (∥ b)", "relative_intensity": 0, "raman_active": false, "kinetic_energy": "Cs 27%, C 20%, N 19%"}, {"frequency_cm-1": 60, "symmetry": "Bu (⊥ b)", "relative_intensity": 5, "raman_active": false, "kinetic_energy": "Cs 32%, Co 18%, C 18%"}, {"frequency_cm-1": 63, "symmetry": "Bu (⊥ b)", "relative_intensity": 7, "raman_active": false, "kinetic_energy": "Cs 33%, N 20%, C 16%"}, {"frequency_cm-1": 66, "symmetry": "Au (∥ b)", "relative_intensity": 2, "raman_active": false, "kinetic_energy": "Co 24%, C 22%, Cs 20%"}, {"frequency_cm-1": 68, "symmetry": "Bg", "relative_intensity": null, "raman_active": true, "kinetic_energy": "N 66%, C 19%", "motion": "shifts CN groups"}, {"frequency_cm-1": 69, "symmetry": "Ag", "relative_intensity": null, "raman_active": true, "kinetic_energy": "N 55%, Cs 29%, C 16%", "motion": "shifts CN groups"}, {"frequency_cm-1": 72, "symmetry": "Au (∥ b)", "relative_intensity": 6, "raman_active": false, "kinetic_energy": "Cs 37%, Co 18%, C 16%"}, {"frequency_cm-1": 80, "symmetry": "Bg", "relative_intensity": null, "raman_active": true, "kinetic_energy": "N 69%, C 21%", "motion": "shifts CN groups"}, {"frequency_cm-1": 89, "symmetry": "Ag", "relative_intensity": null, "raman_active": true, "kinetic_energy": "N 72%, C 21%", "motion": "shifts CN groups"}, {"frequency_cm-1": 95, "symmetry": "Au (∥ b)", "relative_intensity": 0, "raman_active": false, "kinetic_energy": "N 51%, K 31%"}, {"frequency_cm-1": 97, "symmetry": "Au (∥ b)", "relative_intensity": 1, "raman_active": false, "kinetic_energy": "N 71%, K 15%", "motion": "shifts CN groups"}, {"frequency_cm-1": 101, "symmetry": "Bu (⊥ b)", "relative_intensity": 3, "raman_active": false, "kinetic_energy": "N 77%", "motion": "shifts CN groups"}, {"frequency_cm-1": 106, "symmetry": "Bu (⊥ b)", "relative_intensity": 0, "raman_active": false, "kinetic_energy": "N 52%, K 21%"}, {"frequency_cm-1": 110, "symmetry": "Ag", "relative_intensity": null, "raman_active": true, "kinetic_energy": "N 79%, C 20%", "motion": "shifts CN groups"}, {"frequency_cm-1": 112, "symmetry": "Bg", "relative_intensity": null, "raman_active": true, "kinetic_energy": "N 68%, C 25%", "motion": "shifts CN groups"}, {"frequency_cm-1": 113, "symmetry": "Au (∥ b)", "relative_intensity": 0, "raman_active": false, "kinetic_energy": "N 72%", "motion": "shifts CN groups"}, {"frequency_cm-1": 115, "symmetry": "Au (∥ b)", "relative_intensity": 0, "raman_active": false, "kinetic_energy": "K 48%, N 34%"}, {"frequency_cm-1": 117, "symmetry": "Bu (⊥ b)", "relative_intensity": 15, "raman_active": false, "kinetic_energy": "K 42%, N 41%"}, {"frequency_cm-1": 118, "symmetry": "Bu (⊥ b)", "relative_intensity": 13, "raman_active": false, "kinetic_energy": "K 50%, N 29%"}, {"frequency_cm-1": 122, "symmetry": "Au (∥ b)", "relative_intensity": 5, "raman_active": false, "kinetic_energy": "N 44%, K 33%"}, {"frequency_cm-1": 123, "symmetry": "Bu (⊥ b)", "relative_intensity": 2, "raman_active": false, "kinetic_energy": "N 57%, K 21%"}, {"frequency_cm-1": 133, "symmetry": "Ag", "relative_intensity": null, "raman_active": true, "kinetic_energy": "N 77%, C 19%", "motion": "shifts CN groups"}, {"frequency_cm-1": 144, "symmetry": "Au (∥ b)", "relative_intensity": 19, "raman_active": false, "kinetic_energy": "N 78%", "motion": "shifts CN groups"}, {"frequency_cm-1": 147, "symmetry": "Bg", "relative_intensity": null, "raman_active": true, "kinetic_energy": "N 88%", "motion": "shifts CN groups"}, {"frequency_cm-1": 150, "symmetry": "Bu (⊥ b)", "relative_intensity": 0, "raman_active": false, "kinetic_energy": "N 75%", "motion": "shifts CN groups"}, {"frequency_cm-1": 153, "symmetry": "Ag", "relative_intensity": null, "raman_active": true, "kinetic_energy": "N 89%", "motion": "shifts CN groups"}, {"frequency_cm-1": 154, "symmetry": "Ag", "relative_intensity": null, "raman_active": true, "kinetic_energy": "N 88%", "motion": "shifts CN groups"}, {"frequency_cm-1": 155, "symmetry": "Bg", "relative_intensity": null, "raman_active": true, "kinetic_energy": "N 86%", "motion": "shifts CN groups"}, {"frequency_cm-1": 165, "symmetry": "Au (∥ b)", "relative_intensity": 2, "raman_active": false, "kinetic_energy": "N 52%, K 33%"}, {"frequency_cm-1": 169, "symmetry": "Bg", "relative_intensity": null, "raman_active": true, "kinetic_energy": "N 87%", "motion": "shifts CN groups"}, {"frequency_cm-1": 170, "symmetry": "Bu (⊥ b)", "relative_intensity": 13, "raman_active": false, "kinetic_energy": "N 61%, K 25%", "motion": "shifts CN groups"}, {"frequency_cm-1": 174, "symmetry": "Bu (⊥ b)", "relative_intensity": 2, "raman_active": false, "kinetic_energy": "N 51%, K 34%"}, {"frequency_cm-1": 177, "symmetry": "Au (∥ b)", "relative_intensity": 7, "raman_active": false, "kinetic_energy": "N 56%, K 31%"}, {"frequency_cm-1": 180, "symmetry": "Bu (⊥ b)", "relative_intensity": 16, "raman_active": false, "kinetic_energy": "N 54%, K 32%"}, {"frequency_cm-1": 190, "symmetry": "Au (∥ b)", "relative_intensity": 0, "raman_active": false, "kinetic_energy": "N 53%, K 35%"}, {"frequency_cm-1": 348, "symmetry": "Bg", "relative_intensity": null, "raman_active": true, "kinetic_energy": "C 73%, N 27%", "motion": "turns CN groups"}, {"frequency_cm-1": 348, "symmetry": "Ag", "relative_intensity": null, "raman_active": true, "kinetic_energy": "C 74%, N 26%", "motion": "turns CN groups"}, {"frequency_cm-1": 350, "symmetry": "Ag", "relative_intensity": null, "raman_active": true, "kinetic_energy": "C 74%, N 26%", "motion": "turns CN groups"}, {"frequency_cm-1": 350, "symmetry": "Bg", "relative_intensity": null, "raman_active": true, "kinetic_energy": "C 75%, N 25%", "motion": "turns CN groups"}, {"frequency_cm-1": 352, "symmetry": "Bg", "relative_intensity": null, "raman_active": true, "kinetic_energy": "C 75%, N 25%", "motion": "turns CN groups"}, {"frequency_cm-1": 353, "symmetry": "Ag", "relative_intensity": null, "raman_active": true, "kinetic_energy": "C 73%, N 27%", "motion": "turns CN groups"}, {"frequency_cm-1": 421, "symmetry": "Ag", "relative_intensity": null, "raman_active": true, "kinetic_energy": "N 57%, C 43%", "motion": "shifts CN groups"}, {"frequency_cm-1": 421, "symmetry": "Bg", "relative_intensity": null, "raman_active": true, "kinetic_energy": "N 57%, C 43%", "motion": "shifts CN groups"}, {"frequency_cm-1": 424, "symmetry": "Bg", "relative_intensity": null, "raman_active": true, "kinetic_energy": "N 57%, C 43%", "motion": "shifts CN groups"}, {"frequency_cm-1": 424, "symmetry": "Ag", "relative_intensity": null, "raman_active": true, "kinetic_energy": "N 57%, C 43%", "motion": "shifts CN groups"}, {"frequency_cm-1": 427, "symmetry": "Bg", "relative_intensity": null, "raman_active": true, "kinetic_energy": "N 57%, C 43%", "motion": "shifts CN groups"}, {"frequency_cm-1": 427, "symmetry": "Ag", "relative_intensity": null, "raman_active": true, "kinetic_energy": "N 57%, C 43%", "motion": "shifts CN groups"}, {"frequency_cm-1": 429, "symmetry": "Bu (⊥ b)", "relative_intensity": 6, "raman_active": false, "kinetic_energy": "C 52%, N 34%", "motion": "shifts CN groups"}, {"frequency_cm-1": 429, "symmetry": "Au (∥ b)", "relative_intensity": 9, "raman_active": false, "kinetic_energy": "C 52%, N 34%", "motion": "shifts CN groups"}, {"frequency_cm-1": 432, "symmetry": "Bu (⊥ b)", "relative_intensity": 12, "raman_active": false, "kinetic_energy": "C 52%, N 35%", "motion": "shifts CN groups"}, {"frequency_cm-1": 432, "symmetry": "Au (∥ b)", "relative_intensity": 4, "raman_active": false, "kinetic_energy": "C 52%, N 35%", "motion": "shifts CN groups"}, {"frequency_cm-1": 435, "symmetry": "Bu (⊥ b)", "relative_intensity": 10, "raman_active": false, "kinetic_energy": "C 53%, N 34%", "motion": "shifts CN groups"}, {"frequency_cm-1": 436, "symmetry": "Au (∥ b)", "relative_intensity": 1, "raman_active": false, "kinetic_energy": "C 53%, N 34%", "motion": "shifts CN groups"}, {"frequency_cm-1": 464, "symmetry": "Au (∥ b)", "relative_intensity": 0, "raman_active": false, "kinetic_energy": "C 88%", "motion": "turns CN groups"}, {"frequency_cm-1": 464, "symmetry": "Bu (⊥ b)", "relative_intensity": 0, "raman_active": false, "kinetic_energy": "C 87%", "motion": "turns CN groups"}, {"frequency_cm-1": 466, "symmetry": "Au (∥ b)", "relative_intensity": 0, "raman_active": false, "kinetic_energy": "C 87%", "motion": "turns CN groups"}, {"frequency_cm-1": 466, "symmetry": "Bu (⊥ b)", "relative_intensity": 0, "raman_active": false, "kinetic_energy": "C 87%", "motion": "turns CN groups"}, {"frequency_cm-1": 470, "symmetry": "Au (∥ b)", "relative_intensity": 0, "raman_active": false, "kinetic_energy": "C 88%", "motion": "turns CN groups"}, {"frequency_cm-1": 470, "symmetry": "Bu (⊥ b)", "relative_intensity": 0, "raman_active": false, "kinetic_energy": "C 87%", "motion": "turns CN groups"}, {"frequency_cm-1": 507, "symmetry": "Ag", "relative_intensity": null, "raman_active": true, "kinetic_energy": "C 90%", "motion": "turns CN groups"}, {"frequency_cm-1": 507, "symmetry": "Bg", "relative_intensity": null, "raman_active": true, "kinetic_energy": "C 90%", "motion": "turns CN groups"}, {"frequency_cm-1": 510, "symmetry": "Ag", "relative_intensity": null, "raman_active": true, "kinetic_energy": "C 91%", "motion": "turns CN groups"}, {"frequency_cm-1": 511, "symmetry": "Bg", "relative_intensity": null, "raman_active": true, "kinetic_energy": "C 90%", "motion": "turns CN groups"}, {"frequency_cm-1": 512, "symmetry": "Ag", "relative_intensity": null, "raman_active": true, "kinetic_energy": "C 91%", "motion": "turns CN groups"}, {"frequency_cm-1": 512, "symmetry": "Bg", "relative_intensity": null, "raman_active": true, "kinetic_energy": "C 91%", "motion": "turns CN groups"}, {"frequency_cm-1": 585, "symmetry": "Au (∥ b)", "relative_intensity": 6, "raman_active": false, "kinetic_energy": "C 51%, Co 40%"}, {"frequency_cm-1": 585, "symmetry": "Bu (⊥ b)", "relative_intensity": 3, "raman_active": false, "kinetic_energy": "C 51%, Co 40%"}, {"frequency_cm-1": 587, "symmetry": "Bu (⊥ b)", "relative_intensity": 8, "raman_active": false, "kinetic_energy": "C 49%, Co 42%"}, {"frequency_cm-1": 588, "symmetry": "Au (∥ b)", "relative_intensity": 0, "raman_active": false, "kinetic_energy": "C 50%, Co 41%"}, {"frequency_cm-1": 589, "symmetry": "Bu (⊥ b)", "relative_intensity": 6, "raman_active": false, "kinetic_energy": "C 51%, Co 40%"}, {"frequency_cm-1": 589, "symmetry": "Au (∥ b)", "relative_intensity": 2, "raman_active": false, "kinetic_energy": "C 51%, Co 40%"}, {"frequency_cm-1": 2170, "symmetry": "Bu (⊥ b)", "relative_intensity": 93, "raman_active": false, "kinetic_energy": "C 56%, N 44%", "motion": "stretches C–N"}, {"frequency_cm-1": 2170, "symmetry": "Au (∥ b)", "relative_intensity": 100, "raman_active": false, "kinetic_energy": "C 56%, N 44%", "motion": "stretches C–N"}, {"frequency_cm-1": 2171, "symmetry": "Au (∥ b)", "relative_intensity": 0, "raman_active": false, "kinetic_energy": "C 56%, N 44%", "motion": "stretches C–N"}, {"frequency_cm-1": 2171, "symmetry": "Bu (⊥ b)", "relative_intensity": 12, "raman_active": false, "kinetic_energy": "C 56%, N 44%", "motion": "stretches C–N"}, {"frequency_cm-1": 2173, "symmetry": "Bu (⊥ b)", "relative_intensity": 100, "raman_active": false, "kinetic_energy": "C 56%, N 44%", "motion": "stretches C–N"}, {"frequency_cm-1": 2175, "symmetry": "Au (∥ b)", "relative_intensity": 0, "raman_active": false, "kinetic_energy": "C 56%, N 44%", "motion": "stretches C–N"}, {"frequency_cm-1": 2181, "symmetry": "Ag", "relative_intensity": null, "raman_active": true, "kinetic_energy": "C 57%, N 43%", "motion": "stretches C–N"}, {"frequency_cm-1": 2182, "symmetry": "Bg", "relative_intensity": null, "raman_active": true, "kinetic_energy": "C 57%, N 43%", "motion": "stretches C–N"}, {"frequency_cm-1": 2183, "symmetry": "Ag", "relative_intensity": null, "raman_active": true, "kinetic_energy": "C 57%, N 43%", "motion": "stretches C–N"}, {"frequency_cm-1": 2186, "symmetry": "Bg", "relative_intensity": null, "raman_active": true, "kinetic_energy": "C 57%, N 43%", "motion": "stretches C–N"}, {"frequency_cm-1": 2208, "symmetry": "Ag", "relative_intensity": null, "raman_active": true, "kinetic_energy": "C 57%, N 43%", "motion": "stretches C–N"}, {"frequency_cm-1": 2208, "symmetry": "Bg", "relative_intensity": null, "raman_active": true, "kinetic_energy": "C 57%, N 43%", "motion": "stretches C–N"}]}, "ground_state": {"method": "r²SCAN", "program": "dft", "energy_above_hull_meV_per_atom": 25, "magnetic_order": "none"}, "notes_on_the_results": {"notes": ["The second strongest line, at 2170 cm⁻¹, is 100% as strong as the strongest, so a small error could make them change places.", "The Born charges, as means over directions and each element's atoms, are 1.25 for Cs, 1.31 for K, −0.86 for Co, 0.42 for C and −0.91 for N. A line's dipole needn't follow from the mean Born charges, since their principal values run from 0.18 to 0.87 for C and from −1.46 to −0.59 for N."]}, "run_times": {"this_property": ["r²SCAN DFPT Γ-point phonons, permittivity and Born charges with their ground state (32 atoms, 18 k-points, further k-points of its own for the field's response): 3.0 min on 16 vCPUs (Intel Xeon)."]}}